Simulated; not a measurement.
{"material": "amorphous SiO₂/largely crystalline HfO₂ with an oxide layer of 50% Nb and 50% Tl", "family": "dipole layers between amorphous silica and largely crystalline hafnia", "design": {"dopant": "Nb", "codopant": "Tl", "share": 50}, "added_cations_1e14_per_cm2": {"Nb": 3.63, "Tl": 3.63}, "method": "Learned potentials made this structure. NEP89 quenched the two films, and PET-MAD relaxed them, and then, with every mass set to 25 u, melted the middle of the stack at 5000 K, held it at 3200 K for 4.5 ps, cooled it to 1400 K in 9 ps and then to 100 K, and relaxed it. r²SCAN at 500 eV (PAW, Γ point, dipole correction) then relaxed it for up to 12 steps, towards 0.12 eV/Å. Atoms tagged 0 stayed where the potentials put them, and those tagged 2 moved as one body. The undoped stacks' and crystalline oxides' values were calculated beforehand in the DFT code, with the same PAW files. A threshold shift is the vacuum step of a blank, which is the same stack with a layer of HfO₂, less this stack's.", "check_against_measurements": "This method missed its check: for six elements, differences between mean shifts were 0.32 V off, where 0.25 was allowed and predicting no change gives 0.44. That supports a large change's direction, and not its size. The other quantities are unchecked. No measured shift was compared for Nb. No measured shift was compared for Tl.", "limits": "There is no silicon channel, gate metal or fixed charge, and the layer was put at the interface by hand. The potentials have no explicit long-range electrostatics. PET-MAD's energies favour large dipoles more than r²SCAN's do, so it probably exaggerates differences between layers. The slab's free faces can set its gap. The melt's height is fixed by an assumed volume for each oxide, which the added thickness mostly repeats.", "note": "This is one small glass. Its step scatters from glass to glass by 0.6 to 1.2 V, depending on the layer, so only the mean of many is a prediction. A state's shares are as the DFT code divides it among the atoms, and another division would give other shares.", "zero_of_the_shifts": "The blank only adds HfO₂ to HfO₂, which should shift nothing, yet its vacuum step lies 0.26 ± 0.05 V from that of the stack with no layer, for an unknown cause. So the zero of these shifts is unsure by about that much, and those from the blank were mostly more negative than the measured ones.", "threshold_shift_of_all_cells_V": {"mean": -0.577, "standard_error": 0.077, "cells": 125, "mean_from_the_stack_with_no_layer": -0.313}, "r2SCAN": {"vacuum_step_hafnia_less_silica_eV": -1.586, "slab_gap_eV": 2.409, "highest_filled_state_shares": {"O": 0.66, "Si": 0.03, "Hf": 0.0, "Tl": 0.3, "Nb": 0.0}, "lowest_empty_state_shares": {"O": 0.32, "Si": 0.0, "Hf": 0.06, "Tl": 0.0, "Nb": 0.62}, "threshold_shift_V": 0.812, "largest_force_left_eV_per_angstrom": 0.083, "dopants": {"Nb": {"effective_coordination_number": 4.58, "oxygen_bond_angstrom": 1.901, "share_of_its_oxygens_on_Si": 0.26, "share_of_its_oxygens_on_Hf": 0.58}, "Tl": {"effective_coordination_number": 5.37, "oxygen_bond_angstrom": 2.802, "share_of_its_oxygens_on_Si": 0.52, "share_of_its_oxygens_on_Hf": 0.38}}, "Si_O_Si_bridges": 44, "oxygens_on_one_Si": 8, "O_O_bonds": 0}, "structure_from_the_learned_potentials": {"cell_angstrom": [10.5, 10.5, 29.0], "elements": "O O O O O O Si O O O O Si O Si O O O O O O Si Si O O O Si O O Si Si O O Si O O O Si Si O O O Si O Si O Si O O O O O Si Si Si O O Si Si O Si O Si O Si O O O Si O O O Si O O O Hf O O O Hf Hf Hf O O O Hf Hf O O O O O O O O O O O Hf O O Hf O Hf O Hf O O Hf Hf O O Hf O O Hf Hf Hf O O O O O Hf Hf Hf O O O O O O Hf O O O Hf Hf O O Hf Hf O O O O O Tl Nb O Nb Tl O O O Tl Nb O O O O Tl O Nb", "tags": "10001101011011010100010001101011110100110100101110011000110110110010001012112222121121221212222111111221211221212112211222212111121221121112221211111111111111111111", "positions_angstrom": [[0.26, 5.927, 12.894], [0.661, 9.747, 7.979], [6.392, 0.08, 5.714], [7.056, 6.276, 7.604], [7.591, 4.196, 12.294], [7.148, 4.529, 9.911], [3.548, 4.322, 8.225], [9.128, 0.045, 14.135], [1.014, 5.761, 5.356], [9.293, 0.775, 11.702], [3.873, 9.644, 12.085], [2.032, 4.522, 5.655], [2.187, 8.851, 10.154], [7.04, 9.615, 9.723], [0.21, 8.219, 5.861], [8.863, 1.946, 9.249], [8.786, 9.761, 6.703], [3.644, 5.306, 9.466], [6.623, 9.384, 8.128], [3.448, 2.837, 8.873], [7.683, 5.137, 8.534], [3.06, 8.43, 11.506], [4.848, 4.446, 7.256], [6.923, 8.059, 5.778], [3.56, 4.6, 5.003], [10.134, 6.14, 9.367], [4.87, 4.498, 11.745], [0.083, 6.417, 7.767], [1.637, 10.035, 9.231], [8.781, 2.547, 7.728], [6.799, 8.311, 10.766], [2.326, 4.87, 11.702], [10.025, 10.315, 12.782], [0.985, 0.347, 13.231], [0.452, 0.403, 5.6], [2.32, 5.182, 14.355], [10.4, 6.648, 6.157], [6.131, 1.59, 6.281], [9.834, 4.714, 10.343], [8.428, 6.51, 11.742], [1.228, 3.154, 5.206], [1.423, 4.74, 13.044], [7.602, 1.926, 6.84], [0.953, 1.858, 6.167], [0.38, 7.071, 10.438], [5.069, 4.354, 5.649], [8.569, 6.384, 9.24], [6.309, 0.367, 10.339], [6.13, 6.394, 12.759], [2.431, 1.623, 6.776], [10.278, 2.245, 7.221], [8.33, 4.999, 11.051], [9.471, 0.675, 10.08], [3.51, 1.493, 7.968], [5.62, 2.829, 5.329], [5.017, 1.381, 7.434], [7.157, 7.478, 12.114], [6.101, 4.762, 12.802], [8.871, 6.285, 5.671], [3.716, 5.453, 11.085], [0.632, 0.567, 10.021], [7.275, 6.494, 6.012], [3.902, 7.046, 11.249], [0.401, 7.358, 12.057], [2.263, 4.556, 7.267], [8.531, 4.134, 7.596], [8.698, 9.826, 9.64], [10.399, 9.663, 6.533], [6.222, 5.468, 5.257], [3.064, 0.186, 8.778], [9.997, 8.707, 12.407], [7.186, 9.444, 6.593], [9.191, 6.849, 18.421], [3.963, 10.358, 23.985], [3.958, 6.883, 20.33], [9.147, 8.191, 19.892], [9.2, 2.712, 21.983], [7.46, 7.918, 23.939], [7.465, 10.361, 23.988], [5.711, 3.959, 23.567], [5.737, 2.973, 19.912], [7.462, 1.301, 22.462], [2.318, 6.866, 18.384], [3.944, 4.113, 20.122], [3.961, 2.665, 23.934], [0.667, 0.494, 18.265], [3.966, 6.545, 22.462], [9.212, 0.181, 22.174], [0.514, 6.89, 20.326], [3.96, 5.108, 23.993], [0.273, 9.313, 19.387], [2.206, 2.705, 21.982], [0.466, 5.105, 23.997], [9.208, 7.959, 21.982], [5.714, 0.182, 22.17], [0.437, 4.091, 20.136], [7.367, 1.585, 20.127], [7.029, 2.267, 16.675], [2.173, 3.002, 19.899], [9.566, 7.999, 15.453], [2.384, 1.637, 18.388], [5.715, 9.21, 23.56], [5.708, 2.709, 21.979], [4.014, 5.581, 18.704], [7.461, 5.11, 23.997], [9.198, 2.845, 19.782], [0.719, 5.771, 16.607], [0.456, 2.663, 23.938], [9.21, 3.96, 23.572], [5.804, 8.274, 19.792], [5.714, 5.43, 22.178], [2.159, 4.385, 18.304], [7.462, 6.548, 22.467], [5.71, 6.838, 18.421], [3.977, 9.405, 20.25], [2.216, 9.207, 23.56], [0.466, 6.542, 22.465], [7.185, 0.687, 18.0], [0.964, 3.215, 13.382], [2.222, 7.954, 21.975], [7.455, 2.667, 23.94], [3.97, 7.916, 23.933], [9.214, 5.433, 22.185], [2.214, 8.207, 19.812], [3.962, 1.296, 22.46], [0.389, 5.578, 18.686], [7.277, 5.262, 16.553], [7.604, 9.367, 19.474], [0.51, 1.556, 20.212], [0.471, 7.913, 23.932], [5.727, 4.311, 18.35], [2.214, 5.427, 22.175], [9.213, 9.212, 23.565], [3.92, 1.554, 20.405], [9.272, 4.288, 18.292], [0.464, 10.354, 23.991], [7.522, 5.536, 18.578], [5.953, 3.889, 16.253], [4.027, 4.898, 16.589], [2.21, 0.179, 22.171], [0.461, 1.295, 22.464], [2.212, 3.959, 23.568], [2.451, 9.671, 18.268], [5.715, 7.958, 21.975], [0.802, 0.493, 16.21], [5.313, 1.669, 18.378], [5.86, 4.111, 14.252], [9.131, 4.123, 15.218], [1.407, 1.594, 14.716], [7.436, 6.888, 20.338], [3.938, 0.28, 18.887], [1.636, 8.272, 15.484], [7.351, 8.464, 13.412], [7.506, 4.102, 20.079], [5.444, 9.755, 18.264], [5.998, 0.453, 12.628], [8.286, 9.095, 14.985], [1.871, 7.876, 12.512], [9.235, 1.295, 18.302], [3.13, 1.512, 14.717], [1.223, 3.102, 16.04], [3.088, 1.48, 11.646], [7.544, 9.861, 16.501], [2.134, 4.675, 16.179]]}, "structure_after_r2SCAN": {"cell_angstrom": [10.5, 10.5, 29.0], "elements": "O O O O O O Si O O O O Si O Si O O O O O O Si Si O O O Si O O Si Si O O Si O O O Si Si O O O Si O Si O Si O O O O O Si Si Si O O Si Si O Si O Si O Si O O O Si O O O Si O O O Hf O O O Hf Hf Hf O O O Hf Hf O O O O O O O O O O O Hf O O Hf O Hf O Hf O O Hf Hf O O Hf O O Hf Hf Hf O O O O O Hf Hf Hf O O O O O O Hf O O O Hf Hf O O Hf Hf O O O O O Tl Nb O Nb Tl O O O Tl Nb O O O O Tl O Nb", "tags": "10001101011011010100010001101011110100110100101110011000110110110010001012112222121121221212222111111221211221212112211222212111121221121112221211111111111111111111", "positions_angstrom": [[0.204, 6.144, 12.824], [0.661, 9.747, 7.979], [6.392, 0.08, 5.714], [7.056, 6.276, 7.604], [7.559, 4.42, 12.312], [7.157, 4.573, 9.928], [3.548, 4.322, 8.225], [9.08, 0.292, 14.077], [1.014, 5.761, 5.356], [9.278, 0.937, 11.666], [3.906, 9.754, 12.057], [2.032, 4.522, 5.655], [2.166, 8.919, 10.162], [7.033, 9.718, 9.693], [0.21, 8.219, 5.861], [8.855, 2.015, 9.256], [8.786, 9.761, 6.703], [3.654, 5.368, 9.411], [6.623, 9.384, 8.128], [3.448, 2.837, 8.873], [7.683, 5.137, 8.534], [3.078, 8.549, 11.488], [4.848, 4.446, 7.256], [6.923, 8.059, 5.778], [3.56, 4.6, 5.003], [10.128, 6.22, 9.372], [4.843, 4.66, 11.709], [0.083, 6.417, 7.767], [1.621, 10.08, 9.222], [8.781, 2.547, 7.728], [6.748, 8.468, 10.761], [2.264, 5.041, 11.574], [10.02, 10.52, 12.771], [0.964, 0.585, 13.224], [0.452, 0.403, 5.6], [2.32, 5.467, 14.184], [10.4, 6.648, 6.157], [6.131, 1.59, 6.281], [9.848, 4.849, 10.405], [8.384, 6.705, 11.728], [1.228, 3.154, 5.206], [1.379, 4.987, 12.927], [7.602, 1.926, 6.84], [0.953, 1.858, 6.167], [0.319, 7.251, 10.391], [5.069, 4.354, 5.649], [8.547, 6.413, 9.252], [6.332, 0.518, 10.242], [6.077, 6.606, 12.745], [2.431, 1.623, 6.776], [10.278, 2.245, 7.221], [8.311, 5.187, 11.04], [9.47, 0.75, 10.065], [3.51, 1.493, 7.968], [5.62, 2.829, 5.329], [5.017, 1.381, 7.434], [7.123, 7.678, 12.119], [6.058, 4.979, 12.761], [8.871, 6.285, 5.671], [3.692, 5.585, 11.014], [0.624, 0.631, 9.992], [7.275, 6.494, 6.012], [3.897, 7.167, 11.186], [0.393, 7.567, 12.002], [2.263, 4.556, 7.267], [8.531, 4.134, 7.596], [8.696, 9.901, 9.638], [10.399, 9.663, 6.533], [6.222, 5.468, 5.257], [3.064, 0.186, 8.778], [10.023, 8.921, 12.38], [7.186, 9.444, 6.593], [9.134, 7.516, 18.255], [3.897, 11.087, 23.818], [3.895, 7.588, 20.147], [9.088, 8.856, 19.728], [9.133, 3.44, 21.817], [7.393, 8.647, 23.773], [7.399, 11.09, 23.821], [5.644, 4.688, 23.401], [5.673, 3.65, 19.747], [7.396, 2.03, 22.296], [2.237, 7.538, 18.202], [3.88, 4.811, 19.972], [3.894, 3.394, 23.768], [0.603, 1.148, 18.137], [3.899, 7.274, 22.295], [9.146, 0.91, 22.007], [0.454, 7.574, 20.154], [3.893, 5.837, 23.826], [0.216, 9.989, 19.256], [2.139, 3.434, 21.816], [0.399, 5.834, 23.831], [9.141, 8.688, 21.815], [5.648, 0.911, 22.004], [0.363, 4.79, 19.963], [7.287, 2.27, 19.979], [7.074, 2.896, 16.603], [2.107, 3.692, 19.741], [9.502, 8.407, 15.495], [2.319, 2.297, 18.253], [5.648, 9.939, 23.393], [5.642, 3.438, 21.813], [3.95, 6.256, 18.537], [7.394, 5.839, 23.83], [9.138, 3.53, 19.612], [0.682, 6.283, 16.405], [0.389, 3.392, 23.771], [9.143, 4.689, 23.405], [5.738, 8.955, 19.622], [5.648, 6.158, 22.011], [2.108, 5.042, 18.166], [7.396, 7.277, 22.301], [5.646, 7.533, 18.238], [3.91, 10.109, 20.11], [2.15, 9.936, 23.394], [0.4, 7.271, 22.298], [7.151, 1.311, 17.859], [0.885, 3.486, 13.294], [2.155, 8.683, 21.809], [7.388, 3.396, 23.774], [3.903, 8.645, 23.766], [9.147, 6.162, 22.019], [2.146, 8.884, 19.636], [3.896, 2.025, 22.293], [0.331, 6.246, 18.491], [7.184, 5.87, 16.389], [7.555, 10.043, 19.338], [0.453, 2.263, 20.075], [0.404, 8.642, 23.765], [5.669, 5.012, 18.239], [2.147, 6.156, 22.008], [9.147, 9.941, 23.399], [3.878, 2.256, 20.238], [9.213, 4.95, 18.104], [0.397, 11.083, 23.824], [7.468, 6.21, 18.402], [5.894, 4.439, 16.191], [3.972, 5.469, 16.456], [2.144, 0.908, 22.005], [0.395, 2.024, 22.298], [2.145, 4.688, 23.401], [2.404, 10.334, 18.121], [5.648, 8.687, 21.809], [0.666, 0.973, 16.127], [5.22, 2.368, 18.176], [5.757, 4.381, 14.215], [9.091, 4.644, 15.17], [1.349, 1.979, 14.61], [7.369, 7.576, 20.17], [3.876, 0.966, 18.74], [1.634, 8.802, 15.352], [7.332, 8.69, 13.392], [7.458, 4.787, 19.909], [5.393, 10.439, 18.137], [6.096, 0.728, 12.504], [8.186, 9.424, 14.99], [1.877, 8.016, 12.492], [9.185, 1.943, 18.196], [3.062, 1.812, 14.618], [1.272, 3.536, 15.935], [3.132, 1.574, 11.625], [7.528, 10.402, 16.444], [2.099, 5.156, 16.037]]}, "run_times": ["melt and quench of 2 cells with the learned potential PET-MAD, 64 runs (164 atoms): 2,164 to 11,485 s each on 4 vCPUs (AMD EPYC, Intel Xeon).", "r²SCAN relaxation, 126 runs (164 atoms): 118 to 1,470 s each on 16 vCPUs (AMD EPYC, Intel Xeon).", "HSE06 single point, 4 runs (164 atoms): 446 to 1,003 s each on 16 vCPUs (AMD EPYC, Intel Xeon)."]}